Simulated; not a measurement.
{"formula": "Na2SrZrCl8", "space_group": "P2/m", "property": "relaxed structure and formation energy", "method": {"name": "r²SCAN+rVV10", "program": "dft"}, "notes": ["The hull is built from a list of measured and predicted phases of these elements, in the same method. Most of those were relaxed by a learned potential and then loosely by DFT, which in a few left the potential's cell as it was.", "In our tests the cohesive energies of 22 transition metals missed by 0.4 eV per atom on average, and a compound carries its elements' errors in proportion.", "A label such as Cl1 counts that element's sites, in the structure's order.", "Our list of phases has no other structure of this formula, so none was compared.", "The gap of a halide in r²SCAN+rVV10 is typically 25 to 35% too narrow, by our tests."], "structure": {"cell": {"a": 6.136, "b": 8.33, "c": 6.43, "beta": 91.02}, "sites": [["Na", "2i", 0, 0.2462, 0], ["Sr", "1g", 0.5, 0, 0.5], ["Zr", "1h", 0.5, 0.5, 0.5], ["Cl", "2m", 0.2294, 0, 0.155], ["Cl", "2n", 0.2617, 0.5, 0.1864], ["Cl", "4o", 0.2691, 0.2875, 0.6533]], "relaxed_in": "r²SCAN+rVV10", "before_relaxation": {"source": "a calculated one from the Alexandria database", "space_group": "P2/m", "cell": {"a": 6.447, "b": 8.476, "c": 6.611, "beta": 92.47}, "sites": [["Na", "2i", 0, 0.2438, 0], ["Sr", "1g", 0.5, 0, 0.5], ["Zr", "1h", 0.5, 0.5, 0.5], ["Cl", "2m", 0.2105, 0, 0.1763], ["Cl", "2n", 0.2423, 0.5, 0.2086], ["Cl", "4o", 0.2969, 0.2884, 0.667]]}}, "values": {"formation_energy_eV_per_atom": -2.307, "energy_above_hull_meV_per_atom": 62, "cohesive_energy_eV_per_atom": 4.03, "band_gap_eV": 3.02, "gap_is_direct": true, "least_direct_gap_eV": 3.02, "density_g_per_cm3": 2.57, "volume_Å3_per_atom": 27.39, "magnetic_order": "none", "dimensions_of_bonding": 3, "is_polar": false, "nearest_neighbours_Å": {"Zr–Cl": 2.47, "Na–Cl": 2.67, "Sr–Cl": 2.75}, "neighbours": {"Na": "6 Cl (2 at 2.67, 2 at 2.82 and 2 at 2.90 Å) [NaCl₆ octahedron, angles 80 to 97°]", "Sr": "6 Cl (2 at 2.75 and 4 at 2.96 Å) [SrCl₆ octahedron, angles 72 to 108°]", "Zr": "6 Cl (2 at 2.47 and 4 at 2.48 Å) [ZrCl₆ octahedron]", "Cl1": "2 Na at 2.67 Å and 1 Sr at 2.75 Å", "Cl2": "1 Zr at 2.47 Å and 2 Na at 2.90 Å", "Cl3": "1 Zr at 2.48 Å, 1 Na at 2.82 Å and 1 Sr at 2.96 Å"}, "lowest_mixture_of_other_formulas": [{"formula": "Na2ZrCl6", "space_group": "Pnnm", "share_of_atoms": 0.75, "formation_energy_eV_per_atom": -2.181, "structure_is_from": "Alexandria"}, {"formula": "SrCl2", "space_group": "Pnma", "share_of_atoms": 0.25, "formation_energy_eV_per_atom": -2.932, "structure_is_by_analogy": true}], "energy_above_that_mixture_meV_per_atom": 62}, "notes_on_the_results": {"notes": ["DFT reaches this structure both by itself and after a learned potential has taken the relaxation's first steps. No distortion of lower symmetry was looked for, except any that an order of spins or orbitals brings, so the crystal may be unstable against one.", "Through its 6 Cl, Na shares edges with 2 Na, and corners with 4 Sr and 4 Zr. Through its 6 Cl, Sr shares edges with 2 Zr, and corners with 8 Na. Through its 6 Cl, Zr shares edges with 2 Sr, and corners with 8 Na.", "The formation energy is relative to bcc Na, fcc Sr (ferromagnetic in r²SCAN+rVV10, unlike the real metal; the moments lower that metal by about 8 meV per Sr atom), ω-Zr (lower in r²SCAN+rVV10 than its usual form) and Cl₂ molecules.", "The SrCl₂ in the mixture lies 9 meV per atom below a measured form, which is in space group Fm-3m (COD 1541509).", "No moments survive from a start with parallel spins.", "The band gap is direct, at Γ."], "on_the_method": {"known_error": "On compounds with a large volume per atom in our tests, it missed measured formation enthalpies by 0.06 eV per atom and volumes by 1.7% on average. Its competing phases and elements may have used any of our builds. Put on one zero, their energies agreed within 0.13 meV per atom in nine of ten, but about one magnetic run in fifty ended in another state."}}, "run_times": {"relaxation_and_ground_state": ["The learned potential PET-MAD, first guess at the structure, which DFT may not use (12 atoms): 13 s on 4 vCPUs (Intel Xeon).", "r²SCAN+rVV10 single point, 2 runs (12 atoms, 36 k-points, spin-polarised): 15 to 20 s each on 4 vCPUs.", "r²SCAN+rVV10 single point (12 atoms, 108 k-points): 4 s on 16 vCPUs (AMD EPYC).", "r²SCAN+rVV10 relaxation, 2 runs (12 atoms, 6 steps): 7 s (3×3×3 k-mesh) and 9 s (36 k-points) on 16 vCPUs (Intel Xeon).", "r²SCAN+rVV10 single point with band energies (12 atoms, 36 k-points, bands at 73 k-points): 14 s on 16 vCPUs (Intel Xeon).", "r²SCAN+rVV10 single point with band energies (12 atoms, 36 k-points, bands at 20 k-points): 12 s on 4 vCPUs (Intel Xeon).", "Together these used 13 vCPU-minutes."]}}